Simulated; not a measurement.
{"formula": "Co3Sb4O6F6", "space_group": "R3", "property": "Mössbauer parameters", "of": {"nucleus": "121Sb"}, "method": {"name": "r²SCAN", "program": "dft", "known_error": "In our tests its isomer shifts missed 16 measured ones by 0.5 mm/s on average, and its quadrupole couplings missed 83 measured ones of various elements, three of them Sb's, by 10% in the median."}, "notes": ["The parameters are for atoms at rest. Velocities are for the γ ray of 37.13 keV. They are calculated without the U, on the structure and in the magnetic order that r²SCAN+U gave. The coupling is eQVzz, for the ground level's tabulated quadrupole moment Q of −543 mb (Stone, IAEA, INDC(NDS)-0833, 2021). A site's number counts its element's sites in the structure's order.", "The hyperfine field rests on the calculated magnetic order, leaves out its orbital and dipolar parts, and isn't given as a value. At Sb in Pd₂MnSb it was 15% too large (Phys. Rev. C 13, OSTI 7362589).", "The isomer shift is against InSb, from the density at the nucleus by a straight line that is fitted to the measured shifts of 16 sites. In our tests that line put InSb itself at +0.47 mm/s, and not at zero. How well it ranks similar crystals hasn't been tested.", "Spin–orbit coupling is left out, which can move the gradients at and beside Sb. In our tests it moved some heavy elements' by next to nothing, and Bi's in Bi₂Se₃ by over half.", "The gradients are those of the magnetic state, whose order, uneven filling of the orbitals or slight distortion can give a site a gradient or an asymmetry that the structure's symmetry forbids.", "The remaining notes are on the crystal's structure and ground state.", "In our tests on oxides, the gap in r²SCAN with a U missed measured ones by 0.5 eV on average, and was about as often too wide as too narrow.", "r²SCAN+U can choose the wrong magnetic order, or give one to a crystal that really has none.", "With a U, an order of the d orbitals can distort a crystal far more than it really does."], "caution": "The crystal's structure or ground state is in some doubt; see the notes after the results.", "values": {"sites": {"Sb1": {"isomer_shift_mm_per_s": -4.58, "quadrupole_coupling_mm_per_s": 17.28, "Vzz_1e21_V_per_m2": -39.4, "asymmetry": 0, "Vzz_axis": "along c", "contact_hyperfine_field_T": null}, "Sb2": {"isomer_shift_mm_per_s": -4.84, "quadrupole_coupling_mm_per_s": 16.61, "Vzz_1e21_V_per_m2": -37.9, "asymmetry": 0.04, "Vzz_axis": "at 58° to its shortest bond (to O)", "contact_hyperfine_field_T": null}}, "mean_isomer_shift_mm_per_s": -4.78}, "structure": {"cell": {"a": 11.526, "c": 7.124}, "sites": [["Co", "9b", 0.0004, 0.5031, 0], ["Sb", "3a", 0, 0, 0.3226], ["Sb", "9b", 0.0954, 0.2143, 0.8966], ["O", "9b", 0.0667, 0.1656, 0.1687], ["O", "9b", 0.1666, 0.0928, 0.8365], ["F", "9b", 0.0161, 0.2551, 0.5331], ["F", "9b", 0.0935, 0.6853, 0.1307]], "relaxed_in": "r²SCAN+U (U = 2.3 eV on Co)", "starting_structure": "a measured one from the Crystallography Open Database"}, "ground_state": {"method": "r²SCAN+U", "program": "dft", "energy_above_hull_meV_per_atom": 0, "magnetic_order": "antiferromagnetic"}, "notes_on_the_results": {"notes": ["At Sb1 the calculation gives a contact hyperfine field of size 1.5 T.", "At Sb2 the calculation gives a contact hyperfine field of size 1.8 T.", "By Löwdin's projections, Sb1's valence shell holds 1.72 s and 1.80 p electrons, of which the p orbital along the axis of Vzz holds 0.84 electrons, and the two across it 0.48 each on average; Sb2's valence shell holds 1.72 s and 1.80 p electrons, of which the p orbital along the axis of Vzz holds 0.83 electrons, and the two across it 0.49 each on average. These counts move charge from anions to cations, so they compare only between sites with like neighbours, and to about 0.03 electron. In our tests such counts followed large changes of a gradient, but not always those of about 10%. In a few test crystals an s electron was worth about −19 mm/s of shift, and a p electron +1.", "The remaining notes are on the crystal's structure and ground state.", "The crystal's relaxation began in space group I-43m with 19 atoms in the primitive cell, and didn't keep that symmetry.", "The electrons with a U may settle in several states, and this is the lowest that a search found in this cell."]}, "run_times": {"this_property": ["r²SCAN single point, 3 runs (38 atoms, spin-polarised): from 41 s (3×3×3 k-mesh) to 1.7 min (81 k-points) on 16 vCPUs (AMD EPYC), summing to 3.8 min.", "r²SCAN single point with electric field gradients (38 atoms, 81 k-points, spin-polarised): 78 s on 16 vCPUs (AMD EPYC).", "Together these used 81 vCPU-minutes."]}}